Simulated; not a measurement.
{"formula": "MgZn7Se8", "space_group": "F-43m", "property": "a dopant's or impurity's charge states, levels and formation energy", "of": {"defect": "Mn on Zn's site", "site": ["Zn", "4b", 0.5, 0.5, 0.5]}, "series": ["Guests on Zn's site in MgZn7Se8 (F-43m)", "Mn on Zn's site in different crystals"], "results": {"r²SCAN": {"method": {"name": "r²SCAN supercell at one k-point, searched from several starting structures in PBEsol, corrected for its size, and set against HSE06's band edges, with the energies of the states that are stable or nearly so from a larger supercell of 128 atoms", "program": "VASP 6.6.1 for the supercells and the alignment of the band edges, and our DFT code for the host's permittivities, gap in HSE06 and competing phases, with our own scripts for the search, the relaxations and the size correction", "known_error": "As it's run here, against 45 measured levels of 3d metals on a site (19 in Si or Ge), this method was 0.21 eV off on average, or 17% of the gap (101% at worst), and mostly too high, where guessing mid-gap is 24% off. Any that it didn't find in the gap (8) count as at its edge. That missed our pass mark, since it often mistook the change from one guest to another. As it's run here, 30 levels of 3d metals were 0.19 eV from measured ones on average, or 22% of their mean depth, and mostly too high. Any that it didn't find in the gap (1) count as at its edge. The tests of the method as it's run here weren't blind: the calculation, and our rules for which values count, were refined after results on those cases had been seen, though nothing was fitted to them. With earlier builds and no larger supercell, a blind test passed our mark on 28 levels of Ti to Cu, nearly all in tetrahedral semiconductors, whose depths were 0.18 eV from measured ones on average (21% of the mean depth), though both in gaps of over 3.5 eV were 0.8 eV too high. Formation energies were checked only for 8 interstitial 3d metals in Si, and were 0.43 eV (16%) from measured ones on average, and mostly too low.", "formation_energies": "They are VASP's, all raised by 0.03 eV, which is our DFT code's difference from it on single points at a charge of 0, each with its own elements. That is because VASP's PAW files here are lighter."}, "values": {"host_band_gap_in_HSE06_eV": 2.5, "stable_charges": [0], "further_charges_may_be_stable": true, "transition_levels": [], "formation_energy_with_fermi_level_at_valence_band_top_eV": {"+2": 0.48, "+1": 0.15, "0": 0.08}, "formation_energy_with_fermi_level_in_mid_gap_eV": 0.08, "growth_for_these_energies": {"favours_the_defect": "most", "chemical_potentials_from_elements_at_0_K_eV": {"Mn": -1.87, "Zn": -1.55}, "in_equilibrium_with": ["the phases into which the crystal would decompose, in its place", "solid ZnSe from the Materials Project", "solid MnSe from the Materials Project"]}, "unpaired_electrons": {"0": 5}}, "bader_charges": {"method": "Bader's partition of r²SCAN's density in our DFT code, on VASP's structures and spins, in units of e. They are usually much smaller than formal charges.", "by_the_cell's_charge": {"0": {"guest": 1.14, "atom_that_it_replaces": 0.84, "nearest_neighbours": [{"element": "Se", "count": 4, "mean_charge": -0.92, "in_the_perfect_crystal": -0.84}]}}}, "second_code": {"method": "Our DFT code repeated the stable states in r²SCAN as single points on VASP's structures and spins, with its own PAW files and its own energies of the elements. It then searched each for a lower electronic state, with the spin free and the atoms held. The structures, the band edges, any change in a larger supercell and any hydrogen-like estimate are taken from the first calculation, so those aren't checked.", "formation_energy_from_the_elements_in_mid_gap": {"VASP_eV": -0.27, "dft_eV": -0.24, "difference_as_percent": 11.9}, "search_by_charge": {"0": "It found no state more than 0.05 eV lower."}}}, "HSE06": {"method": {"name": "HSE06 supercell at one k-point, with the atoms relaxed from where r²SCAN left them after a search in PBEsol, and corrected for its size, with r²SCAN's changes of energy in a larger supercell of 128 atoms", "program": "Our DFT code, after the semilocal runs in VASP 6.6.1, with our own scripts for the search, the relaxations and the size correction", "known_error": "As it's run here, against 45 measured levels of 3d metals on a site (19 in Si or Ge), this method was 0.18 eV off on average, or 16% of the gap (101% at worst), where guessing mid-gap is 24% off. Any that it didn't find in the gap (7) count as at its edge. That missed our pass mark, since it often mistook the change from one guest to another. As it's run here, 30 levels of 3d metals were 0.18 eV from measured ones on average, or 21% of their mean depth. Any that it didn't find in the gap (5) count as at its edge. The tests of the method as it's run here weren't blind: the calculation, and our rules for which values count, were refined after results on those cases had been seen, though nothing was fitted to them."}, "values": {"host_band_gap_eV": 2.5, "stable_charges": [0], "transition_levels": []}}, "DD-RSH-CAM": {"method": {"name": "DD-RSH-CAM supercell at one k-point, with the atoms relaxed from where r²SCAN left them after a search in PBEsol, and corrected for its size, with r²SCAN's changes of energy in a larger supercell of 128 atoms", "program": "Our DFT code, after the semilocal runs in VASP 6.6.1, with our own scripts for the search, the relaxations and the size correction", "known_error": "As it's run here, against 42 measured levels of 3d metals on a site (19 in Si or Ge), this method was 0.23 eV off on average, or 19% of the gap (89% at worst), where guessing mid-gap is 24% off. Any that it didn't find in the gap (7) count as at its edge. That missed our pass mark, since it often mistook the change from one guest to another. It gave no value for 3 more. As it's run here, 27 levels of 3d metals were 0.44 eV from measured ones on average, or 51% of their mean depth. We count that as a miss. Any that it didn't find in the gap (7) count as at its edge. It gave no value for 3 more, which may be the harder ones. The tests of the method as it's run here weren't blind: the calculation, and our rules for which values count, were refined after results on those cases had been seen, though nothing was fitted to them."}, "values": {"host_band_gap_eV": 3.2, "stable_charges": [0], "transition_levels": []}}}, "agreement": "The functionals r²SCAN, HSE06 and DD-RSH-CAM agree that this defect stays neutral, with no donor or acceptor level. Further charges may be stable in r²SCAN. These results aren't independent: the hybrids start from r²SCAN's structures and spins, or from each other's, and try no other charge, and r²SCAN takes HSE06's band edges.", "formation_energy_from_the_elements_in_mid_gap": {"about": "The guest comes from its element at 0 K, and any atom that it replaces returns to its own, so no compound limits their chemical potentials. The Fermi level is in the middle of HSE06's gap, and each method has its own lowest charge there. The elements have r²SCAN's structures and magnetic orders in each method, but for weak moments and moves worth under 0.05 eV, and any change that r²SCAN found in a larger supercell is added in each. Unless it's noted otherwise, the r²SCAN and rev-vdW-DF2 values are VASP's, shifted by our DFT code's difference from it on single points in r²SCAN. The HSE06 value comes from the same code and supercells as its levels, with no dispersion forces. The rev-vdW-DF2 value comes from single points in VASP on r²SCAN's structures and spins, at each charge within 0.5 eV of the lowest in r²SCAN. HSE06's and rev-vdW-DF2's formation energies haven't been checked against measurements. HSE06's value rests on elemental Mn, and a hybrid is poorly suited to a magnetic metal.", "r²SCAN": {"program": "VASP, shifted towards our DFT code", "charge": 0, "energy_eV": -0.24}, "HSE06": {"program": "our DFT code", "charge": 0, "energy_eV": -0.81, "by_charge_with_fermi_level_at_valence_band_top_eV": {"0": -0.81}}, "rev-vdW-DF2": {"program": "VASP, shifted towards our DFT code", "charge": 0, "energy_eV": 0.61}, "agreement": {"on_the_sign": "they disagree", "spread_eV": 1.42, "spread_as_percent_of_the_mean_size": 257}}, "explaining_quantities": {"about": "These are for the first supercell, and the charges that came out stable, except those whose energy is only an estimate. Each functional relaxes from the last one's structure, and stops once it's predicted to gain under 8 meV more (16 in r²SCAN, after its first step), so distances may be a few hundredths of an Å off its own minimum, or still the last one's. One k-point can split bonds that should be equal, by as much as 6% for a soft centre in a narrow gap, and so a splitting of that size doesn't show a real distortion. A guest's move off its site may be false too. Orbitals are Kohn–Sham ones at the supercell's one k-point, which misses the band edges, and count from that functional's own valence-band top with no correction for the cell's charge, so they aren't transition levels. The nearest atoms needn't all be bonded.", "host_band_edges_on_r²SCAN's_structure_with_the_mean_potentials_aligned": {"r²SCAN": {"valence_band_top_eV": 0.0, "conduction_band_bottom_eV": 1.95}, "HSE06": {"valence_band_top_eV": -0.34, "conduction_band_bottom_eV": 2.16}}, "host_static_permittivity_in_r²SCAN_principal_values": [9.2, 9.2, 9.2], "r²SCAN": {"moments_and_shares": "within VASP's atomic spheres", "nearest_atoms_of_the_replaced_atom_Å": {"Se": [2.47, 2.47, 2.47, 2.47]}, "by_charge": {"0": {"nearest_atoms_Å": {"Se": [2.55, 2.55, 2.55, 2.55]}, "guest_off_its_site_Å": 0.01, "largest_move_of_a_host_atom_Å": 0.09, "the_cell's_moment_μB": 5, "moment_on_the_guest_μB": 4.4, "highest_filled_orbital": {"eV": 0.02, "percent_on_the_guest": 13}, "lowest_empty_orbital": {"eV": 2.79, "percent_on_the_guest": 16}}}}, "HSE06": {"moments_and_shares": "Hirshfeld's and Voronoi's, in our DFT code", "nearest_atoms_of_the_replaced_atom_Å": {"Se": [2.47, 2.47, 2.47, 2.47]}, "by_charge": {"0": {"nearest_atoms_Å": {"Se": [2.52, 2.53, 2.53, 2.53]}, "guest_off_its_site_Å": 0.01, "largest_move_of_a_host_atom_Å": 0.06, "the_cell's_moment_μB": 5, "moment_on_the_guest_μB": 4.58, "highest_filled_orbital": {"eV": -0.06, "percent_on_the_guest": 5}, "lowest_empty_orbital": {"eV": 3.38, "percent_on_the_guest": 3}}}}, "DD-RSH-CAM": {"moments_and_shares": "Hirshfeld's and Voronoi's, in our DFT code", "nearest_atoms_of_the_replaced_atom_Å": {"Se": [2.47, 2.47, 2.47, 2.47]}, "by_charge": {"0": {"nearest_atoms_Å": {"Se": [2.55, 2.55, 2.55, 2.55]}, "guest_off_its_site_Å": 0.01, "largest_move_of_a_host_atom_Å": 0.08, "the_cell's_moment_μB": 5, "moment_on_the_guest_μB": 4.71, "highest_filled_orbital": {"eV": -0.1, "percent_on_the_guest": 2}, "lowest_empty_orbital": {"eV": 4.07, "percent_on_the_guest": 2}}}}}, "structure": {"host": {"relaxed_in": "r²SCAN", "relaxed_by": "our DFT code", "cell": {"a": 11.404}, "sites": [["Mg", "4a", 0, 0, 0], ["Zn", "4b", 0.5, 0.5, 0.5], ["Zn", "24g", 0.0001, 0.25, 0.25], ["Se", "16e", 0.128, 0.128, 0.128], ["Se", "16e", 0.6251, 0.6251, 0.6251]], "starting_structure": "an ordered model of a disordered alloy, made by putting other elements into a structure from the Materials Project or the Crystallography Open Database and relaxing it with the learned potential PET-OMat"}, "defect_in_r²SCAN": {"supercell_vectors_Å": [[0.0, 11.404, 0.0], [-11.404, 0.0, 0.0], [0.0, 0.0, 11.404]], "the_16_nearest_atoms_from_the_guest_by_charge_Å": {"0": [["Se", 1.47, 1.47, 1.48], ["Se", -1.47, -1.48, 1.47], ["Se", -1.48, 1.47, -1.48], ["Se", 1.47, -1.48, -1.47], ["Zn", 2.87, 2.87, 0.01], ["Zn", 2.87, -0.01, 2.87], ["Zn", -2.88, 2.87, 0.0], ["Zn", 2.86, -0.02, -2.88], ["Zn", -0.01, 2.87, -2.88], ["Zn", -2.88, -0.01, -2.88], ["Zn", -2.88, -0.02, 2.87], ["Zn", -0.01, 2.87, 2.88], ["Zn", 2.87, -2.89, 0.0], ["Zn", -0.01, -2.89, -2.88], ["Zn", -2.88, -2.89, 0.0], ["Zn", -0.01, -2.89, 2.88]]}}}, "notes": {"on all the methods": ["Charges from +3 to −1 were calculated, in a supercell of 64 atoms whose images lie 11.4 Å apart. There, at one mean-value k-point, away from Γ, VASP relaxed 64 defect structures with PBEsol, and then, with r²SCAN, the best at each charge that the defect held. A relaxation stops, often at its first step in the second functional, once it is predicted to gain under 4 meV more in the first or 8 meV in the second (16 after its first step), and that gain is counted. One that runs out of steps may have up to 50 meV left. The size correction (after Kumagai and Oba) uses a static permittivity of 9.2. Of the structures in PBEsol, 12 began from random distortions on the reported site, at charges of +2, +1 and 0. Where PBEsol left other forms near the best there, the lowest few were relaxed in r²SCAN too. That stage found no clearly lower state that is counted. Each of two sites of Zn had its own search through the charges. The numbers here are for the site Zn1, on which the defect costs least in r²SCAN, to within 0.05 eV, at a charge of 0.", "The levels on the other site are only for information, and are from r²SCAN's energies in the first supercell, counted from HSE06's valence-band top. On Zn2 it costs 0.02 eV more in mid-gap, and has no level in the gap.", "Only the nearest neighbours are listed, so longer bonds may be left out.", "An element's sites are numbered in the order in which the structure lists them.", "Every value leaves out spin–orbit coupling, which in r²SCAN narrows the host's gap by 0.12 eV (6%).", "The host was relaxed with its symmetry kept. On a coarser k-mesh that both codes took, VASP's gap with the supercell's PAW files differs from our DFT code's in HSE06 by −0.019 eV (−0.7%), and in DD-RSH-CAM by −0.023 eV (−0.7%).", "DD-RSH-CAM's share of exact exchange comes from the electronic permittivity in r²SCAN, and wasn't made self-consistent. Fitted to the screening in the random-phase approximation on r²SCAN's bands, its inverse range is 1.22 Å⁻¹.", "The search can still miss a lower structure. In 91 settled defects of a random sample, twelve further random starting structures at each charge that they held lowered the least energy at some Fermi level by over 0.1 eV in 11, in r²SCAN's first supercell. The median of those falls was 0.4 eV (17% of the gap), and the largest 1.9 eV. Counting unstable charges too, 27 of 424 states fell by over 0.1 eV. This record's values include no such further random structures.", "To scale any error here, 0.1 eV is 4% of this crystal's gap in HSE06. The tests and other runs of ours that the methods' notes cite mostly used earlier builds of the programs."], "on r²SCAN": ["Aligned by the mean electrostatic potential, HSE06's valence-band top lies 0.34 eV below r²SCAN's, and its conduction-band bottom 0.20 eV above r²SCAN's, whose gap is 1.95 eV with the supercell's settings. Unless it is said below, a deep level stays put while those edges move, so its depth changes by that edge's shift.", "With r²SCAN, VASP also relaxed the states that are stable or nearly so in a larger supercell, of 128 atoms whose images lie 16.1 Å apart, and corrected them likewise. That changed their energies by −0.01 eV at +1 and +0.01 eV at 0. The results include those changes, while the structures are the first cell's. Any other charge takes the change of the nearest one that was repeated. Counting from the valence-band top, the first cell alone gave no level in the gap.", "The defect is neutral at every Fermi level, with no level in the gap. No positive state was found to be stable in the gap (though the crossing (+1/0) lies only 0.07 eV inside the valence band).", "At a charge of 0, with five unpaired electrons and 97% of the atoms' spin on one Mn, it has 4 Se at 2.55 Å, where Zn had 4 Se at 2.47 Å.", "These energies put the crystal 8 meV per atom above its competing phases of other formulas, which is within the functional's error, so it is taken as level with them, which narrows the chemical potentials' range or fixes them.", "Where Mn has a partly filled d or f shell, its levels are less sure, since r²SCAN misplaces such a shell. At a charge of +1 the defect misses being stable only because an empty level with a wide orbital is taken to move with the valence-band top. If that level is really the defect's own, the defect may turn positive in the gap after all.", "No formation energy is given at a charge of −1, where the spin that lay lowest in PBEsol had some of its charge in a band, so that the one that was kept may be an excited state.", "At a charge of +2 and +1, where it isn't stable, the last carriers may be the band's own, which only so small a cell holds near the defect. HSE06 often makes so wide a gap too narrow, by a few tenths of an eV or, in the widest, by over 2 eV, so levels may lie further from one edge or both than is given, and one just inside the true gap may be missed. The edges' error also passes into the formation energies of charged states, and of those with a shallow or localised carrier.", "The chemical potentials rest on energies at 0 K in r²SCAN, by our DFT code, of the elements, the host and any competing phases, each relaxed within its symmetry and searched for lower magnetic states in small cells. Those phases were picked from lists of known and predicted crystals by earlier calculations and learned potentials' estimates, so one may have been missed. Unmeasured cells that seem to be only the host with a little of the guest weren't counted.", "The formation energy depends only on the difference between the two chemical potentials, and other pairs may give the same."], "on HSE06": ["Our DFT code then relaxed the perfect cell and five of the defect's structures in HSE06, on the same lattice. The perfect cell's atoms hardly moved. The valence-band top and the gap of 2.50 eV are HSE06's by our DFT code for the crystal's own cell, whose atoms were relaxed likewise, but on a k-mesh and with its symmetry kept. That hardly changed the gap.", "At each structure's end our DFT code searched for a lower electronic state, with the net spin free. The atoms were held in that search, so it can miss a state that is lower only once they have moved. At a charge of −1 it found a state 1.64 eV lower, with a net moment of 4.0 μB, which isn't counted, since a carrier is in a band or a wide orbital there, which gains too much by exchange with itself in so small a cell.", "With r²SCAN, VASP also relaxed the states that are stable or nearly so in a larger supercell, of 128 atoms whose images lie 16.1 Å apart, and corrected them likewise. That changed their energies by −0.01 eV at +1 and +0.01 eV at 0. HSE06 wasn't run in that cell, and its energies at those charges are given the same changes. Any other charge takes the change of the nearest one that was repeated.", "The defect is neutral at every Fermi level, with no level found in the gap. No positive state was found to be stable in the gap. No negative state was found to be stable in the gap.", "Counting from the valence-band top, the study from r²SCAN's energies, in the same gap, has no level in the gap.", "At a charge of 0, with five unpaired electrons and 92% of the atoms' spin on one Mn, it has 4 Se at 2.53 Å, where Zn had 4 Se at 2.47 Å.", "In HSE06 some of the charge is in a band at a charge of +2 and +1, so those are left out.", "The defect's own relaxation in HSE06 gained 0.01 eV at 0 and 0.02 eV at −1.", "Where Mn has a partly filled d or f shell, its levels are less sure, since its starting structures and spins come from semilocal functionals, and a hybrid too can misplace such a shell.", "HSE06 often makes so wide a gap too narrow, by a few tenths of an eV or, in the widest, by over 2 eV, so levels may lie further from one edge or both than is given, and one just inside the true gap may be missed."], "on DD-RSH-CAM": ["Our DFT code then relaxed the perfect cell and five of the defect's structures in DD-RSH-CAM, on the same lattice. The perfect cell's atoms moved by up to 0.01 Å, which gained 0.02 eV, and the defect's structures were given the same moves beforehand. The valence-band top and the gap of 3.20 eV are DD-RSH-CAM's by our DFT code for the crystal's own cell, whose atoms were relaxed likewise, but on a k-mesh and with its symmetry kept. That hardly changed the gap. DD-RSH-CAM's share of exact exchange falls from 100% at short range to 16% at long range, which is the inverse of the crystal's electronic permittivity, and is half way between at 0.4 Å.", "At each structure's end our DFT code searched for a lower electronic state, with the net spin free. The atoms were held in that search, so it can miss a state that is lower only once they have moved. At a charge of −1 it found a state 2.91 eV lower, with a net moment of 4.0 μB, which isn't counted, since a carrier is in a band or a wide orbital there, which gains too much by exchange with itself in so small a cell.", "With r²SCAN, VASP also relaxed the states that are stable or nearly so in a larger supercell, of 128 atoms whose images lie 16.1 Å apart, and corrected them likewise. That changed their energies by −0.01 eV at +1 and +0.01 eV at 0. DD-RSH-CAM wasn't run in that cell, and its energies at those charges are given the same changes. Any other charge takes the change of the nearest one that was repeated.", "The defect is neutral at every Fermi level, with no level found in the gap. No positive state was found to be stable in the gap. No negative state was found to be stable in the gap.", "Counting from the valence-band top, the study from r²SCAN's energies, in HSE06's gap of 2.5 eV, has no level in the gap.", "At a charge of 0, with five unpaired electrons and 94% of the atoms' spin on one Mn, it has 4 Se at 2.55 Å, where Zn had 4 Se at 2.47 Å.", "In DD-RSH-CAM some of the charge is in a band at a charge of +2 and +1, so those are left out.", "The defect's own relaxation in DD-RSH-CAM gained 0.01 eV at 0 and 0.04 eV at −1.", "Where Mn has a partly filled d or f shell, its levels are less sure, since its starting structures and spins come from semilocal functionals, and a hybrid too can misplace such a shell.", "These further numbers aren't settled. A state at a charge of +1 isn't counted, since some of the charge is in a band. If it is counted, then by DD-RSH-CAM's own states, at +2, +1, 0 and −1, (+1/0) lies 0.10 eV above the valence-band top. The energy of so spread a hole depends on the cell. At its one k-point, the perfect crystal's highest filled level lies 0.13 eV below the valence-band top, and the hole gains up to 0.26 eV by exchange with itself."]}, "run_times": ["HSE06 single point, with a search for lower states, in our DFT code (64 atoms): 500 s on 8 vCPUs (Intel Xeon).", "HSE06 relaxation, with a search for lower states, in our DFT code, 6 runs (64 atoms): 137 to 2,076 s each on 8 vCPUs (AMD EPYC, Intel Xeon).", "HSE06 band edges of the host in our DFT code, 2 runs (16 atoms): 35 to 50 s each on 16 vCPUs (AMD EPYC, Intel Xeon).", "HSE06 relaxation of the host's own cell in our DFT code (16 atoms): 105 s on 8 vCPUs (Intel Xeon).", "DD-RSH-CAM single point, with a search for lower states, in our DFT code (64 atoms): 1,095 s on 8 vCPUs (Intel Xeon).", "DD-RSH-CAM relaxation, with a search for lower states, in our DFT code, 6 runs (64 atoms): 589 to 2,844 s each on 8 vCPUs (AMD EPYC, Intel Xeon).", "DD-RSH-CAM band edges of the host in our DFT code, 2 runs (16 atoms): 53 to 81 s each on 16 vCPUs (AMD EPYC, Intel Xeon).", "DD-RSH-CAM relaxation of the host's own cell in our DFT code (16 atoms): 224 s on 8 vCPUs (Intel Xeon).", "HSE06 single point of a reference in our DFT code, 2 runs (2 to 29 atoms): 20 to 716 s each on 8 vCPUs (AMD EPYC).", "r²SCAN single point, with a search for lower states, in our DFT code, 2 runs (64 atoms): 103 to 143 s each on 8 vCPUs (AMD EPYC, Intel Xeon).", "r²SCAN single point of a reference in our DFT code, 2 runs (2 to 29 atoms): 4 to 75 s each on 8 vCPUs (AMD EPYC)."]}